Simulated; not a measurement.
{"formula": "BiIn4SnS8", "space_group": "R3m", "property": "Mössbauer parameters", "of": {"nucleus": "119Sn"}, "method": {"name": "r²SCAN+rVV10", "program": "dft", "known_error": "In our tests its isomer shifts missed 27 measured ones by 0.12 mm/s on average, and its splittings were typically a quarter off, and too large for tin(II)."}, "notes": ["The parameters are for atoms at rest. Velocities are for the γ ray of 23.87 keV. The splitting has the sign of eQVzz, for the excited level's tabulated quadrupole moment Q of −132 mb (Stone, IAEA, INDC(NDS)-0833, 2021).", "The isomer shift is against CaSnO₃ or SnO₂, from the density at the nucleus by a straight line that is fitted to the measured shifts of 27 sites. How well it ranks similar crystals hasn't been tested.", "Spin–orbit coupling is left out, which can move the gradients at and beside Bi, In and Sn. In our tests it moved some heavy elements' by next to nothing, and Bi's in Bi₂Se₃ by over half."], "structure": {"cell": {"a": 7.706, "c": 20.819}, "sites": [["Bi", "3a", 0, 0, 0], ["In", "3a", 0, 0, 0.3701], ["In", "9b", 0.1669, 0.8331, 0.8343], ["Sn", "3a", 0, 0, 0.632], ["S", "3a", 0, 0, 0.2348], ["S", "3a", 0, 0, 0.7742], ["S", "9b", 0.1579, 0.8421, 0.0918], ["S", "9b", 0.1752, 0.8248, 0.5743]], "relaxed_in": "r²SCAN+rVV10", "starting_structure": "a calculated one from the Alexandria database"}, "values": {"sites": {"Sn": {"isomer_shift_mm_per_s": 3.71, "quadrupole_splitting_mm_per_s": 0.29, "Vzz_1e21_V_per_m2": -3.49, "asymmetry": 0, "Vzz_axis": "along c"}}}, "ground_state": {"method": "r²SCAN+rVV10", "program": "dft", "energy_above_hull_meV_per_atom": 109, "magnetic_order": "none"}, "notes_on_the_results": {"notes": ["By Löwdin's projections, Sn's valence shell holds 1.85 s and 1.66 p electrons, of which the p orbital along the axis of Vzz holds 0.62 electrons, and the two across it 0.52 each on average. These counts move charge from anions to cations, so they compare only between sites with like neighbours, and to about 0.03 electron. In our tests an imbalance of under 0.2 electron followed the gradient poorly. In a few test crystals an s electron was worth about +3.6 mm/s of shift, and a p electron −0.4."]}, "run_times": {"this_property": ["r²SCAN+rVV10 single point with electric field gradients, 2 runs (14 atoms): 18 s (675 k-points) and 21 s (320 k-points) on 16 vCPUs (AMD EPYC).", "r²SCAN+rVV10 single point (14 atoms, 320 k-points): 24 s on 16 vCPUs (AMD EPYC).", "Together these used 17 vCPU-minutes."]}}